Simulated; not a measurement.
{"formula": "C37H28O4", "space_group": "I-4", "property": "refractive index and optical absorption", "method": {"name": "r²SCAN+rVV10 by independent particles, moved to HSE06's gap, without excitons, local fields, phonons or spin–orbit coupling", "program": "dft", "known_error": "In our tests on three crystals of molecules or rare-gas atoms the refractive index was 6 to 9% too high, partly because their relaxed cells are denser than the measured ones."}, "notes": ["Local fields, which are strong in a molecule or a molecular ion, would lower the index most along its bonds, and can halve the birefringence, though they hardly changed a carbonate's.", "The onsets rest on HSE06's gap, which is too narrow in such crystals, and leave out excitons, which lower a real edge and so take back much of that error, or reverse it. In our two tests, that gap lay 0.3 and 0.4 eV above the measured edge of absorption.", "Coordinates of k are in the reciprocal axes of the conventional cell.", "The remaining notes are on the crystal's structure and ground state.", "In a crystal of molecules, the gap in r²SCAN+rVV10 was typically 35 to 45% narrower than by G₀W₀ in our tests."], "structure": {"cell": {"a": 12.924, "c": 8.466}, "sites": [["C", "2a", 0, 0, 0], ["C", "8g", 0.0244, 0.3234, 0.1485], ["C", "8g", 0.0119, 0.9042, 0.8961], ["C", "8g", 0.0152, 0.2633, 0.6881], ["C", "8g", 0.0364, 0.3487, 0.5946], ["C", "8g", 0.0522, 0.6542, 0.0742], ["C", "8g", 0.0891, 0.1852, 0.7036], ["C", "8g", 0.1311, 0.3581, 0.5152], ["C", "8g", 0.1826, 0.1915, 0.6205], ["C", "8g", 0.2035, 0.2771, 0.5281], ["H", "8g", 0.0213, 0.591, 0.5822], ["H", "8g", 0.017, 0.8345, 0.9685], ["H", "8g", 0.0583, 0.7412, 0.7487], ["H", "8g", 0.0905, 0.305, 0.2179], ["H", "8g", 0.0817, 0.9116, 0.8236], ["H", "8g", 0.1287, 0.7623, 0.3682], ["H", "8g", 0.2174, 0.7765, 0.0346], ["O", "8g", 0.0776, 0.1011, 0.7968]], "relaxed_in": "r²SCAN+rVV10", "starting_structure": "a measured one from the Crystallography Open Database"}, "values": {"refractive_index_at_long_wavelengths": 1.79, "electronic_permittivity": 3.2, "refractive_index_at_589_nm": 1.85, "refractive_index_at_589_nm_by_polarisation": {"across c": 1.89, "along c": 1.77}, "birefringence_at_long_wavelengths": 0.108, "birefringence_at_589_nm": 0.121, "abbe_number": 16, "onset_of_direct_absorption_at_1_per_μm_eV": 4.32, "onset_above_band_gap_eV": 0.03, "onset_of_direct_absorption_at_10_per_μm_eV": 4.36, "direct_absorption_at_589_nm_per_μm": 0, "efficiency_of_an_ideal_solar_cell_0.5_μm_thick_by_direct_absorption_percent": 0.0}, "ground_state": {"method": "r²SCAN+rVV10", "program": "dft", "energy_above_hull_meV_per_atom": 323, "magnetic_order": "none"}, "notes_on_the_results": {"notes": ["Every transition is moved up by 0.74 eV, which makes the least direct gap 4.32 eV, as in HSE06. The band gap in HSE06 is 4.29 eV, and without phonons nothing is absorbed between the two.", "The transition across r²SCAN+rVV10's least direct gap, at a point near k = (1, 0, 0.27), is weak: its Kane energy 2|p|²/m is 0.75 eV, as a mean over polarisations (0.00 across c and 2.3 along c). The first transition at that point whose mean Kane energy is 1 eV or more lies 0.17 eV higher. But absorption is strong just above that gap, so the transition across the least direct gap doesn't describe the edge.", "The polarisations' onsets lie close together: their spread, from where one reaches 1 per μm to where all do, is 0.01 eV.", "Up to 11 eV, the mean ε₂, smoothed by 0.1 eV, has peaks of 8.5 at 4.6 eV, 3.1 at 6.2 eV and 2.5 at 7.7 eV.", "The remaining notes are on the crystal's structure and ground state.", "Its volume ends 7% smaller than in the measured structure from which it began. The calculation leaves out thermal and zero-point expansion."]}, "run_times": {"this_property": ["HSE06 single point with band energies (69 atoms, 3×3×3 k-mesh, bands at 6 k-points): 45 s on 32 vCPUs (AMD EPYC).", "r²SCAN+rVV10 single point with independent-particle optics (69 atoms, 32 k-points, 16-point k-mesh for the optics, 269 bands, k·p interpolation between the k-points): 46 s on 16 vCPUs (AMD EPYC).", "r²SCAN+rVV10 single point with independent-particle optics (69 atoms, 32 k-points, 1 k-point for the optics, 105 empty bands): 64 s on 16 vCPUs (AMD EPYC).", "Together these used 53 vCPU-minutes."]}}